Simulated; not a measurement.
{"formula": "Cu2ZnSiSeS3", "space_group": "Cm", "property": "spin–orbit splittings at the band edges", "method": {"name": "r²SCAN with spin–orbit coupling", "program": "dft", "known_error": "In our tests on 11 semiconductors with no atom heavier than tellurium, r²SCAN's split-off energies were typically 5% under the measured ones (in Carrier and Wei, arXiv:cond-mat/0403409), while its gaps are usually too narrow, and its spin splittings have had only one test against measurement (Sakano et al., arXiv:1205.3005)."}, "notes": ["The bands, and so the gap, were made self-consistent with spin–orbit coupling, with no atom moved.", "Coordinates of k are in the reciprocal axes of the conventional cell.", "The remaining notes are on the crystal's structure and ground state.", "r²SCAN puts Cu's and Ag's filled d levels too high, so such a compound's gap is typically 0.6 to 1.1 eV too narrow, and can close."], "structure": {"cell": {"a": 7.52, "b": 7.456, "c": 6.494, "beta": 124.99}, "sites": [["Cu", "4b", 0, 0.2341, 0], ["Zn", "2a", 0.4942, 0, 0.4802], ["Si", "2a", 0.9834, 0, 0.4814], ["Se", "2a", 0.3543, 0, 0.7406], ["S", "2a", 0.8759, 0, 0.7255], ["S", "4b", 0.3677, 0.2673, 0.2394]], "relaxed_in": "r²SCAN", "starting_structure": "a calculated one from the Open Quantum Materials Database"}, "values": {"r²SCAN_gap_without_the_coupling_eV": 1.44, "r²SCAN_gap_with_the_coupling_eV": 1.44, "valence_top_at": "near k = (0.01, 0, −0.01)", "conduction_bottom_at": "near k = (0.01, 0, −0.01)", "valence_spin_splitting_meV": 0, "valence_spin_splitting_coefficient_α_eV_Å": "under 0.05", "conduction_spin_splitting_meV": 1, "conduction_spin_splitting_coefficient_α_eV_Å": 0.12}, "ground_state": {"method": "r²SCAN", "program": "dft", "energy_above_hull_meV_per_atom": 10, "magnetic_order": "none"}, "notes_on_the_results": {"notes": ["Without the coupling, neither edge is a threefold level that lies clear of the other bands, so no split-off energy is given.", "Spins at the valence edge: the band's two branches lie within 1 meV of each other. Near Γ they have no splitting that is linear in k, or one with a coefficient under 0.05 eV Å.", "Spins at the conduction edge: the band's two branches lie within 1 meV of each other. Near Γ they part by 2αk, with a linear coefficient α of 0.12 eV Å roughly along [1 0 0] and next to nothing across it. The spins keep mostly to one axis, along [0 1 0]. Their component along it makes up 98% of their squared length, with each direction of k weighted by its splitting squared."]}, "run_times": {"this_property": ["r²SCAN+SOC single point with band energies (8 atoms, 75 k-points, with a search for the band edges): 69 s on 16 vCPUs (AMD EPYC)."]}}